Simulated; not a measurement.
{"formula": "SrInMoF6", "space_group": "P-31c", "property": "dielectric response", "method": {"name": "r²SCAN+U (U = 2.7 eV on Mo) finite displacements for the vibrations and the Born charges, by forces and Berry phases, and HSE06 perturbation theory for the electronic permittivity, at 0 K, in its magnetic order", "program": "dft", "known_error": "In our tests of this method on magnetic insulators in which HSE06 gave a value, most of them with a U, the electronic permittivity was typically 5% from the measured one (12 crystals, whose mean errors reached 10%), and the static one typically 7% (15, many measured at room temperature, whose mean errors reached 21%), but no tested crystal had a moment on a 4d or 5d metal."}, "notes": ["Perturbation theory here doesn't take r²SCAN with spin, so the electronic permittivity is HSE06's, on the same structure.", "The indices and the reflectance, at normal incidence, hold well below the gap and above the vibrations, and the polarisability is by Clausius and Mossotti's relation. A single permittivity is a mean over directions, and the single index and the reflectance follow from the mean electronic permittivity. The principal indices are listed lowest first, and the birefringence is their spread.", "Tensors have x along a and y in the plane of a and b, and a Born tensor is that of the atom at its site's listed position, with a row for each direction of the field.", "The listed frequencies are harmonic, at Γ and transverse, with each degenerate set given once, and a negative one is imaginary. Stability away from Γ wasn't calculated.", "The remaining notes are on the crystal's structure and ground state.", "The gap in r²SCAN+U may be too narrow, but a U on Mo or W can also open a gap in a crystal that is really a metal.", "r²SCAN+U can choose the wrong magnetic order, or give one to a crystal that really has none."], "caution": "The crystal's structure or ground state is in some doubt; see the notes after the results.", "structure": {"cell": {"a": 6.246, "c": 9.881}, "sites": [["Sr", "2c", "1/3", "2/3", 0.25], ["In", "2b", 0, 0, 0], ["Mo", "2d", "2/3", "1/3", 0.25], ["F", "12i", 0.0427, 0.3918, 0.6403]], "relaxed_in": "r²SCAN+U (U = 2.7 eV on Mo)", "starting_structure": "a calculated one from the Alexandria database"}, "values": {"static_permittivity": null, "electronic_permittivity": 2.55, "ionic_permittivity": null, "refractive_index": 1.6, "principal_refractive_indices": [1.579, 1.605, 1.605], "birefringence": 0.026, "reflectance_below_the_gap": 0.053, "electronic_polarisability_Å3_per_formula_unit": 13.6, "static_permittivity_tensor": null, "electronic_permittivity_tensor": [[2.58, 0, 0], [0, 2.58, 0], [0, 0, 2.49]], "born_charges_e": [{"site": "Sr", "mean": 2.53, "tensor": [[2.77, 0, 0], [0, 2.77, 0], [0, 0, 2.04]]}, {"site": "In", "mean": 1.78, "tensor": [[1.89, -0.09, 0], [0.09, 1.89, 0], [0, 0, 1.57]]}, {"site": "Mo", "mean": 3.29, "tensor": [[3.5, 0, 0], [0, 3.5, 0], [0, 0, 2.87]]}, {"site": "F", "mean": -1.27, "tensor": [[-1.12, -0.19, 0.02], [-0.2, -1.6, -0.68], [0, -0.74, -1.08]]}], "infrared_active_frequencies_cm-1": [-27, 53, 64, 69, 81, 113, 138, 187, 219, 241, 270, 393, 399, 414], "permittivity_that_each_adds": null, "other_optical_frequencies_cm-1": [38, 44, 67, 70, 112, 128, 158, 160, 175, 197, 234, 253, 281, 309, 312, 405, 429, 472, 488, 489], "highest_polar_longitudinal_frequency_cm-1": 504}, "ground_state": {"method": "r²SCAN+U", "program": "dft", "energy_above_hull_meV_per_atom": 120, "magnetic_order": "ferromagnetic", "kind_of_order_is_decided_in_this_method": false}, "notes_on_the_results": {"notes": ["The static permittivity is too unsure to count as a result. A vibration at Γ is imaginary, at 27i cm⁻¹, so in r²SCAN+U the crystal would distort, unless zero-point motion or heat holds it. The ions' response holds only at a minimum. Moving the atoms along the vibration at 27i cm⁻¹ would lower the space group to P31c. From the electrons and the real vibrations alone, the static permittivity would be 11.6 in the plane of a and b and 6.99 along c, with a mean of 10.0. That leaves out a polar vibration that came out imaginary or at zero, so a real crystal's value may be far higher for a field along that vibration's dipole.", "The lowest optical vibration's kinetic energy is 64% F, 14% In and 13% Sr, and the highest one's 100% F.", "The structure's symmetry forbids piezoelectricity.", "For comparison, the crystal was relaxed again and calculated wholly in PBEsol, with a U of 4.38 eV on Mo. Its volume there is 1.6% larger. Its gap on the k-mesh is then 3.40 eV. That gives a mean electronic permittivity of 2.66 and a static one of 11.4, with the lowest vibration at 32 cm⁻¹. That relaxation, and any run in PBEsol with phonons or Berry phases, count in this record's times, but not in its values.", "The remaining notes are on the crystal's structure and ground state.", "The lowest calculated mixture of competing phases rests on the fitted energy of Mo, with which that metal's compounds are usually off by 0.1 eV for each of its atoms, and seldom by over 0.3. Alloys and other metal-rich compounds of Mo are left out in r²SCAN+U, and one of them might lower the mixture.", "The magnetic order is undecided, since the lowest states are too close to rank with confidence.", "The gap depends on the order: in r²SCAN+U and on the same k-points, another state, with opposed spins and no net moment, has a gap that is 0.20 eV wider."]}, "run_times": {"this_property": ["r²SCAN+U finite-difference Γ-point phonons with their ground state (18 atoms, 48 k-points, spin-polarised): 78 s on 16 vCPUs (AMD EPYC).", "r²SCAN+U single point with Berry-phase polarisation (18 atoms, 48 k-points, spin-polarised): 22 s on 4 vCPUs (Intel Xeon).", "r²SCAN+U single point with Berry-phase polarisation, 9 runs (18 atoms, 48 k-points, spin-polarised): 10 to 33 s each on 16 vCPUs, summing to 3.3 min.", "HSE06 single point (18 atoms, 12 k-points, spin-polarised): 22 s on 16 vCPUs (Intel Xeon).", "HSE06 DFPT permittivity and Born charges with their ground state (18 atoms, 12 k-points, further k-points of its own for the field's response, spin-polarised): 2.7 min on 32 vCPUs (Intel Xeon).", "PBEsol+U single point (18 atoms, 48 k-points, spin-polarised): 18 s on 4 vCPUs (Intel Xeon).", "PBEsol+U relaxation, 2 runs (18 atoms, spin-polarised): 7 s (144 k-points, 2 steps) and 9 s (48 k-points, 8 steps) on 16 vCPUs (AMD EPYC).", "PBEsol+U single point with band energies, 3 runs (18 atoms, 144 k-points, spin-polarised): from 9 s (bands at 39 k-points) to 11 s (bands at 44 k-points) on 16 vCPUs (AMD EPYC), summing to 30 s.", "PBEsol+U DFPT Γ-point phonons, permittivity and Born charges with their ground state (18 atoms, 48 k-points, further k-points of its own for the field's response, spin-polarised): 48 s on 16 vCPUs (AMD EPYC).", "Together these used 3.2 vCPU-hours."]}}